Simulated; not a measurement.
{"formula": "La2In2Si", "space_group": "Cmcm", "property": "orbital make-up of the electronic states", "method": {"name": "r²SCAN, with Löwdin's projections of the states", "program": "our DFT code", "known_error": "In our tests on 61 crystals, our DFT code and VASP agreed within 0.05 eV on a centre and 1 point on a share nine times in ten, but another choice of orbitals often changes a share by 10 to 60% of itself, and typically moves a centre by 0.1 eV, or by 0.3 for an early metal's d and 0.7 for a metal's p."}, "notes": ["Our DFT code projects the states on free atoms' orbitals, made orthogonal by Löwdin's method, and our own script averages over energy, so counts and shares are approximate.", "A shell's centre is the mean energy of the middle 80% of its filled states, over all its element's atoms, and its marks are the means around their 10% and 90% points. Its count includes its share of the bonds, so a formally empty shell has one too.", "Energies are from the Fermi level, and states are counted down to −12 eV, or −17 for La 5d, In 5s, In 5p and Si 3p. A shell may have gaps between its marks, so its centre is a mean and needn't be a level. Weight in a distant band can pull a mark far out, and the centre too.", "Densities of states are of both spins, and are converged to about 5%, except beside narrow peaks and in dips. Those at the Fermi level are averaged over about 0.1 eV, so beside a steep edge they take in its tail.", "The rest of the states lies in shells that aren't named, such as most elements' outer s, or in no orbital, as between the atoms. Most metals' empty p shells aren't projected on, so their neighbours' counts and shares take in part of that weight.", "The d shell of La is wide enough to take in part of the neighbours' states, so its weight in the filled states and at the Fermi level can be too high.", "The f shell of La is empty in the free atom, so its count is mixed in from other states, and its weight in the filled states and at the Fermi level depends much on the projection.", "These states are calculated without spin–orbit coupling, which would split In 5p.", "The remaining notes are on the crystal's structure and ground state.", "r²SCAN can give a metal moments that are too large, or that the real one lacks, and can choose the wrong order."], "values": {"filled_shells": {"La 5d": {"electrons_per_atom": 2.1, "centre_eV": -1.71, "lower_mark_eV": -5.9, "upper_mark_eV": -0.3}, "La 4f": {"electrons_per_atom": 0.1, "centre_eV": -1.43, "lower_mark_eV": -4.2, "upper_mark_eV": -0.2}, "In 5s": {"electrons_per_atom": 1.0, "centre_eV": -6.17, "lower_mark_eV": -8.4, "upper_mark_eV": -3.2}, "In 5p": {"electrons_per_atom": 2.1, "centre_eV": -2.49, "lower_mark_eV": -6.8, "upper_mark_eV": -0.6}, "Si 3p": {"electrons_per_atom": 2.9, "centre_eV": -2.2, "lower_mark_eV": -4.7, "upper_mark_eV": -1.1}}, "states_at_the_fermi_level_per_eV_per_atom": 0.42, "mean_states_per_eV_per_atom_in_ranges_from_the_fermi_level": {"−1.5 to 0 eV": 0.61, "−0.3 to 0 eV": 0.46, "0 to 0.3 eV": 0.56, "0 to 1.5 eV": 0.71}, "shares_at_the_fermi_level_percent": {"La 5d": 63, "In 5p": 19, "La 4f": 6, "Si 3p": 5, "In 5s": 2, "the rest": 4}, "states_at_the_fermi_level_per_eV_per_atom_of_its_element": {"La 5d": 0.67, "La 4f": 0.061, "In 5s": 0.018, "In 5p": 0.21, "Si 3p": 0.11}}, "structure": {"cell": {"a": 4.234, "b": 28.236, "c": 4.742}, "sites": [["La", "4c", 0, 0.0783, 0.25], ["La", "4c", 0, 0.7067, 0.25], ["In", "4c", 0, 0.3763, 0.25], ["In", "4c", 0, 0.4751, 0.25], ["Si", "4c", 0, 0.8192, 0.25]], "relaxed_in": "r²SCAN", "starting_structure": "a calculated one from the Open Quantum Materials Database"}, "ground_state": {"method": "r²SCAN", "program": "our DFT code", "energy_above_hull_meV_per_atom": 50, "magnetic_order": "ferromagnetic", "kind_of_order_is_decided_in_this_method": false}, "notes_on_the_results": {"notes": ["Within 1.5 eV of the Fermi level the density of states, per eV and atom and averaged over about 0.1 eV, is highest (1.72) at the upper end of that range. Within 1.5 eV of the Fermi level it is lowest (0.37) at −1.15 eV."]}, "run_times": {"this_property": ["Our DFT code, r²SCAN single point with density of states (10 atoms, 648 k-points, 3,584-point k-mesh for the density of states, spin-polarised): 2.9 min on 16 vCPUs (AMD EPYC)."]}}